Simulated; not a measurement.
{"formula": "In3AlO6", "space_group": "R-3", "property": "point defect", "of": {"defect": "Cl on O's site", "site": ["O", "18f", 0.0246, 0.1979, 0.4031]}, "method": {"name": "HSE06 supercell at one k-point, with the atoms held where r²SCAN left them after a search in PBEsol, and corrected for its size", "program": "VASP 6.6.1, with our DFT code for the band gap and the permittivities, and pydefect 0.10.1 for the correction"}, "notes": ["Charges from +1 to −1 were calculated, in a supercell of 80 atoms whose images lie 10.5 Å apart. There, at one mean-value k-point, away from Γ, VASP relaxed eleven defect structures with PBEsol, and then, with r²SCAN, the best at each charge that the defect held. A relaxation stops, often at its first step in the second functional, once it is predicted to gain under 4 meV more in the first or 8 meV in the second, and that gain is counted. One that runs out of steps may have up to 50 meV left. The size correction (after Kumagai and Oba) uses a static permittivity of 10.0 to 11.1 by axis. Of two sites it is on the one that is lowest at a charge of +1, by 1.00 eV in PBEsol. Its other charges were started only there, and on another site its levels may differ.", "Only the nearest neighbours are listed, so longer bonds may be left out.", "The remaining notes are on the crystal's structure and ground state.", "The gap of an oxide of Zn, Cd, In or tetravalent Sn in r²SCAN is often half the real one."], "caution": "Some of these results are doubtful; see the notes after them.", "values": {"host_band_gap_eV": 3.34, "stable_charges": [1, 0], "further_charges_may_be_stable": true, "transition_levels": [{"charges": "+1/0", "above_valence_band_eV": 3.31, "below_conduction_band_eV": 0.03, "kind": "shallow donor"}]}, "structure": {"cell": {"a": 8.851, "c": 10.459}, "sites": [["In", "18f", 0.0422, 0.267, 0.2066], ["Al", "3a", 0, 0, 0], ["Al", "3b", 0, 0, 0.5], ["O", "18f", 0.0246, 0.1979, 0.4031], ["O", "18f", 0.0265, 0.1829, 0.8877]], "relaxed_in": "r²SCAN", "starting_structure": "a calculated one from the Alexandria database"}, "ground_state": {"method": "r²SCAN", "program": "our DFT code", "energy_above_hull_meV_per_atom": 25, "magnetic_order": "none"}, "notes_on_the_results": {"notes": ["VASP then ran HSE06 on two of the defect's structures and on the perfect cell, with the atoms held. Those are the states that were stable in r²SCAN or might become so, and the hybrid hasn't tested any other charge. The valence-band top is the perfect cell's highest level, moved by r²SCAN's step from its k-point to the true top, and the gap of 3.3 eV is HSE06's by our DFT code.", "As the Fermi level rises through the gap, the defect's charge goes from +1 to 0. (+1/0) is shallow: no deeper state of its electron was found, and a hydrogen-like model with a calculated band mass of 0.25 free-electron masses binds it by roughly 0.03 eV. No negative state was found to be stable in the gap.", "Counting from the valence-band top, the study from r²SCAN's energies, in the same gap, has (+1/0) shallow, about 0.03 eV from the conduction-band bottom by a hydrogen-like model.", "At a charge of +1, it has 1 Al at 2.33 Å, 3 In at 2.43 to 2.63 Å and 2 O at 2.73 to 2.79 Å, where O had 1 Al at 1.94 Å, 3 In at 2.13 to 2.26 Å and 2 O at 2.62 to 2.86 Å, and lies 0.4 Å off the site.", "In HSE06 some of the charge is in a band at a charge of 0, so that state is left out.", "At a charge of −1 the extra electrons spread widely from each of the search's usual starting structures that settled in PBEsol, whose conduction band lies too low. So four distorted starting structures were relaxed again at a k-point where that band lies 1.26 eV higher. None gave a settled structure with those electrons localised in the gap. A DX centre isn't ruled out.", "These further numbers aren't settled. A state at a charge of 0 isn't counted, since some of the charge is in a band. If it is counted, then by HSE06's own states, at +1 and 0, (+1/0) lies 0.54 eV inside the conduction band. The energy of so spread an electron depends on the cell. At its one k-point, the perfect crystal's lowest empty level lies 0.82 eV above the conduction-band bottom, and the electron gains up to 0.14 eV by exchange with itself.", "A shallow level's depth isn't the hybrid's own, since the model takes its mass and permittivity from the study in r²SCAN. HSE06 often makes so wide a gap too narrow, by a few tenths of an eV or, in the widest, by over 2 eV, so levels may lie further from one edge or both than is given, and one just inside the true gap may be missed."], "on_the_method": {"known_error": "Twenty donors' levels were 0.13 eV from measured ones on average, but the eight deeper than 0.1 eV were 0.3 off and the worst 1.2."}}, "run_times": {"this_property": ["Our DFT code, r²SCAN single point (20 atoms, 54 k-points): 8 s on 4 vCPUs (AMD EPYC).", "Our DFT code, HSE06 single point with band energies (20 atoms, 54 k-points, bands at 2 k-points): 81 s on 16 vCPUs (AMD EPYC).", "Our DFT code, r²SCAN single point with band energies (20 atoms, 81 k-points, bands at 4 k-points): 9 s on 4 vCPUs (AMD EPYC).", "Our DFT code, r²SCAN DFPT Γ-point phonons, permittivity and Born charges with their ground state (20 atoms, 81 k-points, further k-points of its own for the field's response): 68 s on 16 vCPUs (AMD EPYC).", "pydefect, finite-size charge corrections, 11 runs: 2 to 3 s each on 4 vCPUs, summing to 23 s.", "Its runs, timed or not, include those on the perfect crystal, and the semilocal search for the defect's structures."]}}